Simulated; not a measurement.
{"formula": "YGaSn2", "space_group": "I4/mmm", "property": "relaxed structure and formation energy", "method": {"name": "r²SCAN", "program": "dft", "known_error": "On alloys and other crystals with few anions or none in our tests, it missed measured formation enthalpies by 0.05 eV per atom and volumes by 1.5% on average. Its competing phases and elements may have used any of our builds. Put on one zero, their energies agreed within 0.13 meV per atom in nine of ten, but about one magnetic run in fifty ended in another state."}, "notes": ["A learned potential took the relaxation's first steps, and DFT finished it. No distortion of lower symmetry was looked for, except any that an order of spins or orbitals brings, so the crystal may be unstable against one.", "The values with spin–orbit coupling rest on a further run, with no atom moved. All the others leave it out.", "The hull is built from a list of measured and predicted phases of these elements, in the same method. Most of those were relaxed by a learned potential and then loosely by DFT, which in a few left the potential's cell as it was.", "In our tests the cohesive energies of 22 transition metals missed by 0.4 eV per atom on average, and a compound carries its elements' errors in proportion.", "The states at the Fermi level are averaged over about 0.1 eV.", "The formation energy is relative to hcp Y (ferromagnetic in r²SCAN, unlike the real metal; the moments lower that metal by about 40 meV per Y atom), α-Ga and grey Sn.", "Our list of phases has no other structure of this formula, so none was compared.", "r²SCAN puts grey tin, the reference for Sn, about 0.1 eV per atom too far below white tin, the metal (against the real difference in Mehl et al., arXiv:2010.07168). So a metal's formation energy can be about 0.1 eV too high for each Sn atom, as our fit to measured intermetallics also finds, with a wide scatter. That changes its energy above the hull only where elemental Sn is a competing phase."], "values": {"formation_energy_eV_per_atom": -0.449, "energy_above_hull_meV_per_atom": 81, "cohesive_energy_eV_per_atom": 3.82, "band_gap_eV": 0.0, "states_at_fermi_level_per_eV_per_atom": 0.3, "unenhanced_sommerfeld_coefficient_mJ_per_K2_per_mol_of_atoms": 0.72, "density_g_per_cm3": 6.96, "volume_Å3_per_atom": 23.64, "magnetic_order": "none", "formation_energy_with_spin_orbit_eV_per_atom": -0.449, "band_gap_with_spin_orbit_eV": 0.0, "states_at_fermi_level_with_spin_orbit_per_eV_per_atom": 0.29, "dimensions_of_bonding": 3, "is_polar": false, "nearest_neighbours_Å": {"Sn–Sn": 3.11, "Y–Ga": 3.11}, "neighbours": {"Y": "4 Ga at 3.11 Å and 8 Sn at 3.29 Å [cuboctahedron]", "Ga": "4 Y at 3.11 Å and 8 Sn at 3.29 Å [cuboctahedron]", "Sn": "4 Sn at 3.11 Å, 4 Y at 3.29 Å and 4 Ga at 3.29 Å"}, "lowest_mixture_of_other_formulas": [{"formula": "Y2Sn5", "space_group": "Pmmn", "share_of_atoms": 0.438, "formation_energy_eV_per_atom": -0.549, "structure_is_by_analogy": true}, {"formula": "YGa2", "space_group": "P6/mmm", "share_of_atoms": 0.375, "formation_energy_eV_per_atom": -0.773, "structure_is_from": "the Materials Project"}, {"formula": "Sn", "share_of_atoms": 0.188}], "energy_above_that_mixture_meV_per_atom": 81}, "structure": {"cell": {"a": 4.399, "c": 9.773}, "sites": [["Y", "2a", 0, 0, 0], ["Ga", "2b", 0, 0, 0.5], ["Sn", "4d", 0, 0.5, 0.25]], "relaxed_in": "r²SCAN", "before_relaxation": {"source": "a calculated one from the Alexandria database", "space_group": "I4/mmm", "cell": {"a": 4.431, "c": 9.799}, "sites": [["Y", "2a", 0, 0, 0], ["Ga", "2b", 0, 0, 0.5], ["Sn", "4d", 0, 0.5, 0.25]]}}, "notes_on_the_results": {"notes": ["The relaxed crystal is itself among the listed phases, one from Alexandria.", "No lower state came from starting with parallel or opposed spins."]}, "run_times": {"relaxation_and_ground_state": ["The learned potential PET-MAD, first guess at the structure, which DFT may not use (4 atoms): 14 s on 4 vCPUs (Intel Xeon).", "r²SCAN single point, 9 runs: from 4 s (4 atoms, 432 k-points, light settings) to 11 s (8 atoms, 216 k-points, spin-polarised, light settings) on 4 vCPUs (AMD EPYC), summing to 60 s.", "r²SCAN single point (8 atoms, 256 k-points, spin-polarised, light settings): 6 s on 16 vCPUs (AMD EPYC).", "r²SCAN relaxation (4 atoms, 400 k-points, 5 steps): 10 s on 4 vCPUs (AMD EPYC).", "r²SCAN relaxation (4 atoms, 2,304 k-points, 5 steps): 8 s on 16 vCPUs (AMD EPYC).", "r²SCAN single point with band energies (4 atoms, 512 k-points, bands at 199 k-points): 9 s on 4 vCPUs (AMD EPYC).", "r²SCAN single point with density of states (4 atoms, 1,728 k-points): 16 s on 4 vCPUs (AMD EPYC).", "r²SCAN+SOC single point with density of states (4 atoms, 1,728 k-points): 19 s on 16 vCPUs (AMD EPYC).", "Together these used 16 vCPU-minutes."]}}